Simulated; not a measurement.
{"formula": "C10H14ClN5O4", "space_group": "P2_1/m", "property": "Bader charges", "method": {"name": "r²SCAN+rVV10, with Bader's analysis of the density", "program": "our DFT code", "known_error": "In our tests on over 100 crystals, our DFT code's and VASP's mean charges of an element differed by 0.01 e in the median, and by about 0.3 e at most, in perchlorates, where our DFT code's match a calculation with all the electrons."}, "notes": ["Sites are numbered by element in the order of the structure's list, and are given only where an element's atoms differ by 0.05 e or more.", "A Bader charge is not an oxidation state: in a salt it's usually smaller, and in an alloy it also counts how the atoms share the space.", "Our own script averages the atoms' charges, and gives any maximum of the density on a bond between two like atoms of a non-metal or metalloid to those atoms.", "The remaining notes are on the crystal's structure and ground state.", "In a crystal of molecules, the gap in r²SCAN+rVV10 was typically 35 to 45% narrower than by G₀W₀ in our tests."], "structure": {"cell": {"a": 5.051, "b": 22.676, "c": 5.728, "beta": 109.98}, "sites": [["C", "4f", 0.0748, 0.0194, 0.4461], ["C", "4f", 0.2722, 0.0991, 0.3603], ["C", "4f", 0.2146, 0.6423, 0.1249], ["C", "4f", 0.3254, 0.0532, 0.2283], ["C", "4f", 0.327, 0.695, 0.0246], ["H", "2e", 0.7777, 0.25, 0.7357], ["H", "2e", 1.0115, 0.25, 1.029], ["H", "4f", 0.043, 0.1039, 0.6142], ["H", "4f", 0.2213, 0.539, 0.2109], ["H", "4f", 0.3263, 0.1455, 0.3671], ["H", "4f", 0.2772, 0.6916, 0.824], ["H", "4f", 0.4393, 0.0531, 0.0995], ["H", "4f", 0.4444, 0.197, 0.8873], ["O", "4f", 0.0455, 0.6521, 0.2376], ["O", "4f", 0.3045, 0.5925, 0.0886], ["N", "2e", 0.7984, 0.25, 0.9207], ["N", "4f", 0.116, 0.0772, 0.4936], ["N", "4f", 0.2011, 0.0041, 0.2836], ["Cl", "2e", 0.3396, 0.25, 0.3822]], "relaxed_in": "r²SCAN+rVV10", "starting_structure": "a measured one from the Crystallography Open Database"}, "values": {"mean_charges_e": {"C": 0.79, "H": 0.32, "O": -1.28, "N": -1.3, "Cl": -0.78}, "charges_of_unlike_sites_e": {"C1": 1.12, "C2": 0.42, "C3": 1.76, "C4": 0.4, "C5": 0.26, "H1": 0.49, "H2": 0.49, "H3": 0.58, "H4": 0.58, "H5": 0.2, "H6": 0.11, "H7": 0.18, "H8": 0.12, "N1": -1.11, "N2": -1.35, "N3": -1.36}, "mean_basin_volumes_Å3": {"C": 8.1, "H": 4.3, "O": 17.2, "N": 12.7, "Cl": 35.1}}, "ground_state": {"method": "r²SCAN+rVV10", "program": "our DFT code", "energy_above_hull_meV_per_atom": 163, "magnetic_order": "none"}, "notes_on_the_results": {"notes": ["The remaining notes are on the crystal's structure and ground state.", "Its volume ends 7% smaller than in the measured structure from which it began. The calculation leaves out thermal and zero-point expansion."]}, "run_times": {"this_property": ["Our DFT code, r²SCAN+rVV10 single point with Bader charges (68 atoms, 60 k-points): 44 s on 16 vCPUs (AMD EPYC)."]}}